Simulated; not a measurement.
{"formula": "W3MoS8", "space_group": "P-6m2", "property": "lattice thermal conductivity", "of": {"temperature_K": 300}, "method": {"name": "the phonons' Boltzmann equation with three-phonon, four-phonon and isotope scattering, and wave-like tunnelling between branches, on forces from r²SCAN+rVV10", "program": "The DFT code, phono3py 4.13 and FourPhonon 1.3, with our own scripts for the force constants", "known_error": "In our test of r²SCAN+rVV10 near 300 K on 14 crystals of layers or chains, and none of molecules, it was typically a factor of 1.4 from the measured value, and mostly too high."}, "notes": ["W and Mo are ordered here on sites with like surroundings, over which a real sample may mix them at random. The conductivity is the ordered model's. Scattering by disorder is left out, so the disordered alloy's may be several times lower, above all where it mixes unlike masses.", "The conductivity is a mean over directions, for the perfect lattice as it is at 0 K, whether or not that survives to this temperature.", "The force constants were fitted to the forces in 90 randomly displaced supercells, with Born charges found by perturbation theory with r²SCAN.", "Across weak bonds the value is the least sure: in three layered crystals, other random supercells moved it by 11 to 24%, and the ratio of the best direction to the worst by up to 37%.", "The strongest bonds set the cubic forces' share, which says little of a loosely held atom.", "The carriers' medians are weighted by the heat that each mode carries, and that of the free path needn't be the product of the other two. These medians follow whichever modes still carry the heat, so more scattering can raise them.", "The carriers' speed along a direction is only its part that way, and the figures that name no direction are of the mean.", "Branches are counted from the lowest at each wavevector.", "The phonons' mesh has 675 wavevectors, and a listed mode's share of the heat is that of all its equivalent wavevectors together. The modes nearest Γ also stand for the longer waves that the mesh misses, so their shares, and those of the lowest frequencies, depend on the mesh.", "The grains' walls are taken to scatter every phonon.", "Wavevectors q are in the reciprocal axes of the conventional cell.", "The values leave out spin–orbit coupling."], "caution": "Some of these results are doubtful; see the notes after them.", "structure": {"cell": {"a": 3.171, "c": 24.954}, "sites": [["W", "1a", 0, 0, 0], ["W", "2h", "1/3", "2/3", 0.2503], ["Mo", "1b", 0, 0, 0.5], ["S", "2g", 0, 0, 0.1876], ["S", "2g", 0, 0, 0.3129], ["S", "2h", "1/3", "2/3", 0.0626], ["S", "2h", "1/3", "2/3", 0.4376]], "relaxed_in": "r²SCAN+rVV10", "starting_structure": "a calculated one from the Alexandria database"}, "values": {"conductivity_W_per_m_K": 120, "conductivity_by_axis_W_per_m_K": {"a": 180, "b": 180, "c": 1.4}, "isotopically_pure_conductivity_W_per_m_K": 160, "conductivity_in_100_nm_grains_W_per_m_K": 30, "lattice_thermal_diffusivity_mm2_per_s": 64, "isochoric_heat_capacity_MJ_per_m3_K": 1.93, "heat_carriers": {"median_free_path_nm": 370, "median_speed_km_per_s": 3.1, "median_lifetime_ps": 73, "percent_of_heat_capacity_that_carries_half_the_heat": 5.6}, "heat_carriers_along_the_best_direction": {"median_speed_km_per_s": 2.6, "median_lifetime_ps": 73, "percent_of_heat_capacity_that_carries_half_the_heat": 3.7}, "heat_carriers_along_the_worst_direction": {"median_speed_km_per_s": 1.4, "median_lifetime_ps": 200, "percent_of_heat_capacity_that_carries_half_the_heat": 0.04}, "frequency_below_which_heat_is_carried_cm-1": {"50%": 109, "90%": 149}, "percent_of_heat_by_frequency_cm-1": {"0 to 60": 16, "60 to 80": 14, "80 to 100": 16, "100 to 120": 21, "120 to 140": 19, "140 to 160": 7, "160 to 180": 3, "over 180": 2}, "percent_of_heat_by_branch": {"1": 9, "2": 7, "3": 8, "4": 6, "5": 9, "6": 9, "7 to 36": 53}, "modes_that_carry_the_most_heat": [{"branch": 9, "at": "q = (1/15, 0, 1/3)", "equivalent_wavevectors": 12, "frequency_cm-1": 47, "speed_km_per_s": 5.4, "lifetime_ps": 98, "percent_of_heat": 1.8}, {"branch": 9, "at": "q = (2/15, 1/15, 1/3)", "equivalent_wavevectors": 24, "frequency_cm-1": 111, "speed_km_per_s": 4.0, "lifetime_ps": 96, "percent_of_heat": 1.5}, {"branch": 9, "at": "q = (2/15, 0, 1/3)", "equivalent_wavevectors": 12, "frequency_cm-1": 89, "speed_km_per_s": 4.8, "lifetime_ps": 120, "percent_of_heat": 1.3}, {"branch": 9, "at": "q = (1/15, 1/15, 1/3)", "equivalent_wavevectors": 12, "frequency_cm-1": 78, "speed_km_per_s": 4.9, "lifetime_ps": 86, "percent_of_heat": 1.3}, {"branch": 11, "at": "q = (2/15, 1/15, 1/3)", "equivalent_wavevectors": 24, "frequency_cm-1": 112, "speed_km_per_s": 3.9, "lifetime_ps": 74, "percent_of_heat": 1.2}, {"branch": 10, "at": "q = (2/15, 1/15, 1/3)", "equivalent_wavevectors": 24, "frequency_cm-1": 112, "speed_km_per_s": 4.0, "lifetime_ps": 72, "percent_of_heat": 1.2}, {"branch": 8, "at": "q = (1/15, 0, 0)", "equivalent_wavevectors": 6, "frequency_cm-1": 47, "speed_km_per_s": 5.5, "lifetime_ps": 100, "percent_of_heat": 1.2}, {"branch": 10, "at": "q = (2/15, 0, 1/3)", "equivalent_wavevectors": 12, "frequency_cm-1": 90, "speed_km_per_s": 4.7, "lifetime_ps": 120, "percent_of_heat": 1.1}], "heat_capacity_weighted_anharmonic_linewidth_percent_of_frequency": 0.14, "cubic_forces_at_classical_thermal_displacements_percent_of_harmonic": 12, "four_phonon_percent_of_heat_carrying_phonons_scattering": 4, "tunnelling_percent_of_conductivity": 0}, "ground_state": {"method": "r²SCAN+rVV10", "program": "dft", "energy_above_hull_meV_per_atom": 0, "magnetic_order": "none"}, "notes_on_the_results": {"notes": ["The conductivity would be 8% higher without four-phonon scattering, and 37% lower in the relaxation-time approximation.", "Our own correction for the longest sound waves, which phono3py's mesh samples poorly, gives 3% of the conductivity.", "In its harmonic spectrum, by frozen waves, a mode at Γ or on the zone's boundary is too soft, beside the calculation's noise, to be sure of its frequency or that it's real.", "The remaining notes are on the crystal's structure and ground state.", "The crystal's relaxation began in space group P3m1 with 12 atoms in the primitive cell, and ended within 0.03 Å of the higher symmetry of space group P-6m2.", "At its size, the gap in r²SCAN+rVV10 is typically 20 to 40% too narrow, by our tests, and can be under half the real one."]}, "run_times": {"this_property": ["Drawing of randomly displaced supercells: 2 s on 4 vCPUs (AMD EPYC).", "r²SCAN+rVV10 single point, 94 runs: from 5 s (36 atoms, 9 k-points) to 28 s (48 atoms, 9 k-points) on 16 vCPUs, summing to 20 min.", "r²SCAN DFPT permittivity and Born charges with their ground state (12 atoms, 162 k-points, 162-point k-mesh for the density and further k-points of its own for the field's response): 23 s on 16 vCPUs (AMD EPYC).", "phono3py and FourPhonon, phonon Boltzmann transport with three-phonon scattering and randomly sampled four-phonon processes, after a fit of force constants to given forces (12 atoms, 675 three-phonon q-points): 3.9 min on 16 vCPUs (Intel Xeon).", "Together these used 6.5 vCPU-hours."]}}